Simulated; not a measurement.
{"formula": "Bi2MnF12", "space_group": "P1", "property": "magnetic ordering temperature, exchange couplings and magnons", "method": {"name": "r²SCAN+U (U = 1.7 eV on Mn) fit to collinear orders' energies, with a classical Monte Carlo", "program": "The DFT code and UppASD 6.0.2", "known_error": "On oxides and fluorides with a U it was mostly too low, and came within a quarter of the measured ordering temperature for 7 of 9 in our first test but only 1 of 11 in a second, where it gave 0.1 to 2 times the measured one, and it was far too high for a ferromagnetic iodide."}, "notes": ["These values belong to the calculated collinear order, which may well not be the real one, and another order would have others.", "The couplings are from the energies of collinear orders, with the relaxed crystal held. 14 runs were made, in cells of up to 30 atoms. The k-meshes have 24 to 32 points.", "They are fitted to E = −Σ J e·e over pairs of unit vectors, so a positive J favours parallel spins. There are 7 couplings, out to 9.2 Å, which take in those of longer bonds. The fit has no separate term for one bond within that reach, at 8.41 Å, so its coupling is either missing or taken in by others. They have as many terms as there are energies, so nothing tests the fit.", "The Curie–Weiss temperature is much rougher than an ordering temperature, and can have the wrong sign where couplings compete.", "A coupling's neighbours are the number of such pairs that an atom of its first site has, on average.", "With the same couplings, quantum spins S would have mean-field and Curie–Weiss temperatures (S + 1)/S times as large as these classical ones.", "With a U the couplings and magnons may still be too strong. Classical spins order too low, which can hide that in the temperature.", "The values leave out spin–orbit coupling.", "The remaining notes are on the crystal's structure and ground state.", "In our tests on five chlorides and bromides, the gap in r²SCAN with a U was up to 1.5 eV too narrow. We have tested no fluoride, whose gap may be several eV too narrow.", "r²SCAN+U can choose the wrong magnetic order, or give one to a crystal that really has none."], "caution": "Some of these results are doubtful; see the notes after them.", "structure": {"cell": {"a": 5.171, "b": 5.176, "c": 8.285, "alpha": 101.7, "beta": 97.57, "gamma": 108.77}, "sites": [["Bi", "1a", 0, 0, 0], ["Bi", "1a", 0.3809, -0.0401, 0.6522], ["Mn", "1a", 0.7003, 0.5283, 0.3178], ["F", "1a", 0.0134, 0.7588, 0.7196], ["F", "1a", 0.0876, 0.6926, 0.4176], ["F", "1a", 0.1988, 0.7416, 0.0536], ["F", "1a", 0.2312, 0.2201, 0.5634], ["F", "1a", 0.3335, 0.3553, 0.2193], ["F", "1a", 0.3668, 0.208, 0.8892], ["F", "1a", 0.5128, 0.7297, 0.7919], ["F", "1a", 0.6026, 0.7725, 0.4848], ["F", "1a", 0.6736, 0.2853, 0.4384], ["F", "1a", 0.754, 0.796, 0.1992], ["F", "1a", 0.7855, 0.313, 0.1558], ["F", "1a", 0.7799, 0.2187, 0.7466]], "relaxed_in": "r²SCAN+U (U = 1.7 eV on Mn)", "starting_structure": "a calculated one from the Open Quantum Materials Database"}, "values": {"curie_temperature_K": 1.2, "mean_field_temperature_K": 3.2, "curie_weiss_temperature_K": 3.2, "model_keeps_the_order": true, "magnon_bandwidth_meV": 1.0, "spin_wave_stiffness_meV_Å2": 0.71, "exchange_stiffness_pJ_per_m": 0.0, "mean_spins_with_what_they_induce_μB": {"Mn": 3.0}, "chief_couplings": [{"pair": "Mn–Mn", "distance_Å": 5.17, "neighbours": 2, "J_meV": 0.35}, {"pair": "Mn–Mn", "distance_Å": 5.17, "neighbours": 2, "J_meV": 0.03}, {"pair": "Mn–Mn", "distance_Å": 6.03, "neighbours": 2, "J_meV": 0.03}, {"pair": "Mn–Mn", "distance_Å": 8.28, "neighbours": 2, "J_meV": 0.0}, {"pair": "Mn–Mn", "distance_Å": 8.73, "neighbours": 2, "J_meV": 0.0}, {"pair": "Mn–Mn", "distance_Å": 8.83, "neighbours": 2, "J_meV": 0.0}, {"pair": "Mn–Mn", "distance_Å": 9.17, "neighbours": 2, "J_meV": 0.0}]}, "ground_state": {"method": "r²SCAN+U", "program": "dft", "energy_above_hull_meV_per_atom": 28, "magnetic_order": "ferromagnetic", "kind_of_order_is_decided_in_this_method": false}, "notes_on_the_results": {"notes": ["All of one atom's couplings add up to: Mn +0.82 meV.", "In the model this order is stable against every small turn, so no spiral, canting or other order lies lower.", "In one direction its order has next to no stiffness, since its layers or chains are hardly coupled or since couplings cancel, and a lone layer or chain of such spins never quite orders. So the Monte Carlo's figure is only an estimate: the temperature at which the order spreads across the finite sample that was simulated, or across one of its layers. Whether and where the real crystal orders would depend on its anisotropy and on quantum fluctuations, which are left out.", "The magnons are from linear spin-wave theory without anisotropy. Their stiffness is the geometric mean of three principal values that run from 0.06 to 6.5 meV Å².", "The remaining notes are on the crystal's structure and ground state.", "The crystal's relaxation moved far from the starting structure.", "Learned potentials relaxed some other structures of this formula and put them higher, and DFT didn't calculate them, so one may still be lower.", "The magnetic order is undecided, since the lowest states are too close to rank with confidence.", "The gap depends on the order: in r²SCAN+U and on the same k-points, another state, with opposed spins and no net moment, has a gap that is 0.05 eV wider."]}, "run_times": {"this_property": ["r²SCAN+U single point, 14 runs (30 atoms, spin-polarised): from 16 s (24 k-points) to 42 s (30 k-points) on 16 vCPUs (AMD EPYC), summing to 5.4 min.", "UppASD, classical Heisenberg Monte Carlo temperature scan with the model's ground state and spin waves (1 spin and 7 couplings per cell, supercells of some thousands of spins): 15 s on 16 vCPUs (Intel Xeon).", "Together these used 90 vCPU-minutes."]}}